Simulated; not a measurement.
{"formula": "Mn2TiS6", "space_group": "P-3m1", "property": "magnetic ground state among collinear orders", "method": {"name": "r²SCAN+rVV10", "program": "dft", "known_error": "On insulators without a U in our tests, it told rightly whether a magnet has a net moment or is an antiferromagnet in 124 of 135, missed measured ordered moments by 0.4 μB on average, and gave an order to 9 of 22 that really have none. Its competing phases and elements may have used one too. Put on one zero, their energies agreed within 0.13 meV per atom in nine of ten, but about one magnetic run in fifty ended in another state."}, "notes": ["The moments are spins alone, and a site's is that within a sphere whose radius is about 0.4 of its atom's shortest bond.", "A label such as S2 counts that element's sites, in the structure's order."], "caution": "Some of these results are doubtful; see the notes after them.", "structure": {"cell": {"a": 3.378, "c": 16.935}, "sites": [["Mn", "2c", 0, 0, 0.3349], ["Ti", "1a", 0, 0, 0], ["S", "2d", "1/3", "2/3", 0.0838], ["S", "2d", "1/3", "2/3", 0.4115], ["S", "2d", "1/3", "2/3", 0.7418]], "relaxed_in": "r²SCAN+rVV10", "starting_structure": "a calculated one, made by putting other elements into a structure from the Materials Project or the Crystallography Open Database and relaxing it with the learned potential PET-OMat"}, "values": {"magnetic_order": "ferromagnetic", "kind_of_order_is_decided_in_this_method": false, "net_moment_μB_per_formula_unit": 6.0, "magnetisation_T": 0.42, "site_moments_μB": {"Mn": 3.02, "S2": -0.09, "S3": -0.09}, "list_of_orders": [{"order": "spins opposed in none of the Mn–Mn pairs at 3.38 Å, all at 5.59 Å and none at 11.34 Å", "energy_meV_per_magnetic_atom": -0.2}, {"order": "spins opposed in none of the Mn–Mn pairs at 3.38 Å, none at 5.59 Å and all at 11.34 Å", "energy_meV_per_magnetic_atom": 0.0}, {"order": "parallel spins", "energy_meV_per_magnetic_atom": 0}, {"order": "spins opposed in none of the Mn–Mn pairs at 3.38 Å, all at 5.59 Å and all at 11.34 Å", "energy_meV_per_magnetic_atom": 0.0}]}, "ground_state": {"method": "r²SCAN+rVV10", "program": "dft", "energy_above_hull_meV_per_atom": 1}, "notes_on_the_results": {"notes": ["By their coarse meshes of k-points, the list's energies can be several meV off.", "The crystal's relaxation moved far from the starting structure.", "The magnetic order is undecided, since the lowest states are too close to rank with confidence. One of them has opposed spins and no net moment, and the values are for another.", "This is the lowest state found from 15 collinear starts. The list's distances and energies, per Mn, are from rougher runs with fewer k-points, on the structure relaxed from parallel spins. With the full k-points, and relaxed only where that promised a gain, the best other state lies 0.1 meV per Mn higher. The list leaves out further states, from +8.5 up.", "Calculated moments can open a gap as narrow as this crystal's in one that is really a metal, as r²SCAN's do in TaSe₂, though a real gap may also be wider."]}}